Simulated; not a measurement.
{"formula": "CmPdBi", "space_group": "F-43m", "property": "relaxed structure and formation energy", "method": {"name": "r²SCAN+rVV10", "program": "dft", "known_error": "On compounds of Pa to Cm in our tests, with or without rVV10, it missed over 50 measured formation enthalpies by 0.07 to 0.08 eV per atom and 147 volumes by 2.2% on average."}, "notes": ["DFT took every step of the relaxation. No distortion of lower symmetry was looked for, except any that an order of spins or orbitals brings, so the crystal may be unstable against one.", "The values with spin–orbit coupling rest on a further run, with no atom moved and the spins started along c. All the others leave it out. With Pa to Cm we haven't tested the coupling's effect on the formation energy against measurement, and it can differ much between functionals and between programs.", "The hull is built from a list of measured and predicted phases of these elements, in the same method. Most of those were relaxed by a learned potential and then loosely by DFT, which in a few left the potential's cell as it was.", "In our tests the cohesive energies of 22 transition metals missed by 0.4 eV per atom on average, and a compound carries its elements' errors in proportion.", "In our tests the cohesive energies of Th to Cm missed by up to 1 eV per atom.", "Without spin–orbit coupling, which lowers free atoms of Tl, Pb, Bi and Po, the cohesive energy is too high.", "The density takes Cm's mass number as 247.", "Nearly all the compounds of Cm from which the hull is built are copies of like elements' compounds, so a missing competing phase is likelier than usual.", "Curium has no stable isotope, so this crystal is radioactive."], "caution": "Some of these results are doubtful; see the notes after them.", "values": {"formation_energy_eV_per_atom": -0.932, "energy_above_hull_meV_per_atom": 0, "cohesive_energy_eV_per_atom": 4.64, "band_gap_eV": 0.0, "states_at_fermi_level_per_eV_per_atom": 0.003, "unenhanced_sommerfeld_coefficient_mJ_per_K2_per_mol_of_atoms": 0.007, "density_g_per_cm3": 12.17, "volume_Å3_per_atom": 25.58, "magnetic_order": "antiferromagnetic", "kind_of_order_is_decided_in_this_method": true, "net_moment_μB_per_formula_unit": 0.0, "formation_energy_with_spin_orbit_eV_per_atom": -0.897, "band_gap_with_spin_orbit_eV": 0.0, "states_at_fermi_level_with_spin_orbit_per_eV_per_atom": 0.005, "dimensions_of_bonding": 3, "is_polar": false, "nearest_neighbours_Å": {"Cm–Pd": 2.92, "Pd–Bi": 2.92}, "neighbours": {"Cm": "4 Pd at 2.92 Å and 6 Bi at 3.37 Å", "Pd": "4 Cm at 2.92 Å and 4 Bi at 2.92 Å", "Bi": "4 Pd at 2.92 Å and 6 Cm at 3.37 Å"}, "lowest_mixture_of_other_formulas": [{"formula": "Cm3Pd3Bi4", "space_group": "I-43d", "share_of_atoms": 0.556, "formation_energy_eV_per_atom": -0.768, "structure_is_by_analogy": true}, {"formula": "CmBi", "space_group": "Fm-3m", "share_of_atoms": 0.222, "formation_energy_eV_per_atom": -0.961}, {"formula": "CmPd3", "space_group": "Pm-3m", "share_of_atoms": 0.222, "formation_energy_eV_per_atom": -0.835}], "energy_above_that_mixture_meV_per_atom": -107}, "structure": {"cell": {"a": 6.746}, "sites": [["Cm", "4a", 0, 0, 0], ["Pd", "4c", 0.25, 0.25, 0.25], ["Bi", "4b", 0.5, 0.5, 0.5]], "relaxed_in": "r²SCAN+rVV10", "before_relaxation": {"source": "a calculated one, made by putting other elements into a structure from the Materials Project or the Crystallography Open Database, with its cell estimated from like compounds, by learned potentials and a fit to DFT's volumes", "space_group": "F-43m", "cell": {"a": 6.769}, "sites": [["Cm", "4a", 0, 0, 0], ["Pd", "4c", 0.25, 0.25, 0.25], ["Bi", "4b", 0.5, 0.5, 0.5]]}}, "notes_on_the_results": {"notes": ["The states at the Fermi level are averaged over about 0.1 eV. The mesh of k-points doesn't resolve so few, so they and the Sommerfeld coefficient are only rough.", "The formation energy is relative to antiferromagnetic distorted double hcp Cm, fcc Pd (ferromagnetic in r²SCAN+rVV10, unlike the real metal; the moments lower that metal by about 10 meV per Pd atom) and rhombohedral Bi.", "Another structure of this formula, one built by analogy with a form of SmPdP, in space group P6_3/mmc, lies 137 meV per atom above the crystal.", "Not all of this formula's structures in our list were calculated, and another may lie nearer to the crystal in energy than the one that is 137 meV per atom higher.", "The relaxed crystal is itself among the listed phases, one built by analogy with a form of NdPdBi.", "Any gap is under 0.05 eV, as the valence and conduction bands touch or nearly do.", "With spin–orbit coupling any gap is at most 0.03 eV.", "Its bands, in r²SCAN+rVV10, touch or overlap only slightly, and that functional can close a real gap.", "r²SCAN+rVV10 can choose the wrong magnetic order in a metal."]}, "run_times": {"relaxation_and_ground_state": ["r²SCAN+rVV10 single point, 5 runs (spin-polarised): from 12 s (3 atoms, 5×5×5 k-mesh) to 62 s (12 atoms, 128 k-points, light settings) on 4 vCPUs (Intel Xeon), summing to 2.6 min.", "r²SCAN+rVV10 single point (6 atoms, 1,372 k-points, spin-polarised): 63 s on 16 vCPUs (Intel Xeon).", "r²SCAN+rVV10 relaxation (3 atoms, 8×8×8 k-mesh, spin-polarised, 4 steps): 64 s on 4 vCPUs (Intel Xeon).", "r²SCAN+rVV10 relaxation (3 atoms, 14×14×14 k-mesh, spin-polarised, 4 steps): 65 s on 16 vCPUs (Intel Xeon).", "r²SCAN+rVV10 single point with band energies, 3 runs (6 atoms, 1,372 k-points, spin-polarised): from 40 s (bands at 3 k-points) to 1.9 min (bands at 522 k-points) on 16 vCPUs (Intel Xeon), summing to 4.0 min.", "r²SCAN+rVV10 single point with density of states (6 atoms, 108 k-points, 864-point k-mesh for the density of states, spin-polarised): 21 s on 16 vCPUs (Intel Xeon).", "r²SCAN+rVV10+SOC single point with density of states (6 atoms, 108 k-points, 864-point k-mesh for the density of states): 4.2 min on 16 vCPUs (Intel Xeon).", "r²SCAN+rVV10+SOC single point with band energies, 2 runs (6 atoms, 108 k-points): 2.3 min (bands at 9 k-points) and 6.4 min (with a search for the band edges over many further k-points) on 16 vCPUs (Intel Xeon).", "Together these used 5.4 vCPU-hours."]}}